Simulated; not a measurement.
{"subject": "Diffusion of one Cu adatom on one layer of pseudomorphic Pd on W(110)", "series": ["Adatoms on one layer of pseudomorphic Pd on W(110), in which the adatom changes", "Cu adatoms on W(110), with a pseudomorphic cap beneath them, in which the cap changes"], "substrate": "The cell has Pd₁₆W₄₈ and one adatom, in 10.95 × 10.95 Å at 109°, and is 22.2 Å high. It was cut from the bcc crystal (a = 3.162 Å in r²SCAN+rVV10), with close-packed rows along x, and its lowest 32 atoms are held. The added element's arrangement is a chosen model, begun on the sites that continue the metal's own stacking, and wasn't compared with others, such as mixed, clustered or misfitted ones. The clean slab was relaxed in each semilocal method, also from one random shake, after which it distorted by up to 0.50 Å in r²SCAN+rVV10 (which lowers the cell by 0.97 eV). Each method keeps its own lowest structure, and the others' began from r²SCAN+rVV10's. No other reconstruction was tried, whatever the real face does.", "method": {"r²SCAN+rVV10": "Plane-wave PAW in the DFT code, with a cutoff of 450 eV (the middle of a smooth one), 3 × 3 k-points centred on Γ, Gaussian smearing of 0.15 eV extrapolated to zero, and a dipole correction. Sites and saddles were run without spin, unless a test of each found a lower magnetic state. Each site and saddle is converged to 0.03 eV/Å on DFT's own forces, and each saddle's DFT curvature along its path is negative or nearly zero, unless a doubt says otherwise. Forces had an SCF tolerance of 1e-6 eV an atom, which is looser than the default. Each energy had the default, and the program's search for lower electronic states.", "PBEsol": "Converged in the same way at its own lattice constant (-0.2%), with a cutoff of 420 eV. Its points began at r²SCAN+rVV10's, and it had no search of its own for other sites or paths.", "RPBE": "Converged in the same way at its own lattice constant (+1.1%), with a cutoff of 420 eV. Its points began at r²SCAN+rVV10's, and it had no search of its own for other sites or paths.", "search": "The learned potential PET-MAD-S v1.6.0 and then PET-OMAD-S v1.0.0, corrected to this case's 12 r²SCAN+rVV10 points, proposed the structures. From 9 unlike places it found 1 site and traced 2 paths between sites, and 2 exchanges with one surface atom, of which DFT followed the lowest if it came within about 0.6 eV of the hops. Every energy here is DFT's, but which sites a saddle joins, and the stability of each point in other directions, rest on that corrected potential. An exchange that DFT didn't follow can still end far below the adatom's lowest site.", "left_out": "The energies have no zero-point or thermal part, and no spin–orbit coupling. The cell is neutral, and the surface has no defects but those named."}, "known_errors": ["No measurement on a strained, capped, alloyed or partly covered metal was compared. Against 87 measured barriers on flat faces, mostly of metals, r²SCAN+rVV10's median error is 26% (0.08 eV), more often too high than too low, which misses our mark of 20%. Between cases that share an adatom or a substrate and differ by over 0.1 eV, it has the right order in 169 of 186 pairs, with a mean error of 47% of the mean difference. The measurements have errors too, and those of different laboratories sometimes differ severalfold. On the 67 that all three have, the median errors are 25% in r²SCAN+rVV10, 26% in PBEsol and 19% in RPBE.", "Against 26 measured adsorption energies of metal atoms, nearly all on metals, r²SCAN+rVV10's median error is 26% (0.53 eV; always guessing the measured median gives 15%), and it binds too strongly in 21. That misses our mark of 10%.", "A harder search from other starts, begun on another potential, was made for 24 random cases of this sort. It changed none of 31 barriers by over 0.03 eV, and 2 more had a value in only one of the searches. Rearranged structures are only met by chance, and it met one over 0.1 eV below the usual search's lowest in 1 of those cases. In one its lowest site was 1.6 eV (20%) higher.", "In 15 random cases on flat metals, two more layers with a finer k-mesh and more vacuum changed barriers by a mean of 0.01 eV (2% of their mean size) and at most 0.03 eV, and adsorption energies by a mean of 0.04 eV (1% or less of their mean size) and at most 0.14 eV. In 1 case the larger cell gave no barrier. In one more the two cells' lowest sites were unlike structures, 2.8 eV apart.", "In 11 random cases on flat metals, a wider cell changed barriers by a mean of 0.01 eV (3% of their mean size) and at most 0.07 eV, and adsorption energies by a mean of 0.04 eV (1% of their mean size) and at most 0.11 eV. In one more the two cells' lowest sites were unlike structures, 1.1 eV apart."], "meanings": "An adsorption energy is from the clean slab and the free atom, and is negative where the atom binds. A barrier for hopping is the highest saddle on the lowest route that was found from the adatom's lowest site to a copy of it, less that site's energy. A structure counts as rearranged, and not as a site, if an atom of the slab has left its place, or if the adatom lies over 2 Å below where it would touch the slab from above (by covalent radii).", "energies_eV": {"barrier for hopping, in the easiest direction": {"r²SCAN+rVV10": 0.285, "PBEsol": 0.298, "RPBE": 0.209}, "adsorption energy": {"r²SCAN+rVV10": -3.188, "PBEsol": -3.167, "RPBE": -2.308}}, "agreement_between_methods": ["The barrier for hopping spans 0.089 eV among these 3 methods, or 34% of their mean size.", "The adsorption energy spans 0.880 eV among these 3 methods, or 30% of their mean size.", "They agree on the sign of each energy that more than one of them gives."], "rates_per_second": {"about": "At 25, 100, 250 and 400 °C, for crossing one copy of that saddle from the site that its barrier counts from, by transition-state theory with no tunnelling or recrossing. Every method takes r²SCAN+rVV10's prefactors, which treat the adatom alone, on a held slab, as a quantum harmonic oscillator. The prefactors haven't been checked against measurements, and an error of 0.1 eV in a barrier changes a rate 49-fold at 25 °C and 5.6-fold at 400 °C.", "hopping, in the easiest direction": {"prefactor": "1.7e12, 1.7e12, 1.7e12, 1.7e12 (from vibrations of 1.5, 3.9 and 5.0 THz at the site, and 3.2 and 5.5 THz across the saddle)", "r²SCAN+rVV10": "2.6e7, 2.4e8, 3.1e9, 1.3e10", "PBEsol": "1.6e7, 1.6e8, 2.3e9, 1.0e10", "RPBE": "5.1e8, 2.6e9, 1.7e10, 4.7e10", "fastest_over_slowest": "32, 16, 7.2, 4.6"}}, "routes_in_r²SCAN+rVV10": {"barrier for hopping, in the easiest direction": "Routes of this height span the whole plane. On the corrected potential one of them has 1 move, of 2.7 Å, and advances by (2.7, 0.0) Å."}, "sites_and_saddles_in_r²SCAN+rVV10": {"lowest site": {"place": "a long bridge (the lattice's own site)", "nearest_neighbours_A": "2 Pd at 2.46, 1 Pd at 2.72, 1 Pd at 2.77", "height_over_the_clean_slab's_outermost_atom_A": 1.76, "most_displaced_atom_of_the_slab": "Pd, by 0.12 Å", "adatom's_Bader_charge_e": 0.06, "adatom's_Hirshfeld_moment_muB": 0.0, "change_in_the_work_function_eV": -0.01, "atoms_around_the_adatom_A": "Cu 0.00 0.00 0.00; Pd 0.99 1.38 -1.79; Pd -0.97 -1.40 -1.79; Pd -1.74 1.23 -1.70; Pd 1.76 -1.25 -1.74; W -0.38 0.27 -3.84"}, "saddle of the hop": {"energy_over_the_lowest_site_eV": 0.285, "place": "a short bridge", "nearest_neighbours_A": "2 Pd at 2.44", "height_over_the_clean_slab's_outermost_atom_A": 1.98, "most_displaced_atom_of_the_slab": "Pd, by 0.10 Å", "adatom's_Bader_charge_e": 0.04, "adatom's_Hirshfeld_moment_muB": 0.0, "change_in_the_work_function_eV": -0.07, "adatom's_rough_share_of_the_motion_along_the_path": 0.97, "atoms_around_the_adatom_A": "Cu 0.00 0.00 0.00; Pd -0.47 1.29 -2.02; Pd 0.53 -1.30 -2.01; Pd -2.18 -1.28 -1.94; Pd 2.25 1.22 -1.95; Pd -3.19 1.25 -1.98; Pd 3.26 -1.33 -1.97"}}, "clean_surface": {"work_function_eV": {"r²SCAN+rVV10": 4.41, "PBEsol": 4.53, "RPBE": 4.19}, "top_layer's_d_band_centre_from_the_Fermi_level_eV": {"r²SCAN+rVV10": {"Pd": -2.68}}}, "free_atom": {"moment_muB": {"r²SCAN+rVV10": 1.0, "PBEsol": 1.0, "RPBE": 1.0}}, "run_times": ["r²SCAN+rVV10 relaxation of a bulk metal in the DFT code (1 atoms): 9 s on 8 vCPUs (AMD EPYC).", "r²SCAN+rVV10 relaxation of a clean slab (64 atoms): 423 s on 16 vCPUs (AMD EPYC).", "search for sites and paths on the learned potential PET-MAD-S v1.6.0 (65 atoms): 168 s on 8 vCPUs (AMD EPYC).", "r²SCAN+rVV10 single points that steer the search in the DFT code, 2 runs (65 atoms): 116 to 169 s each on 16 vCPUs (AMD EPYC).", "search for sites and paths on the learned potential PET-OMAD-S v1.0.0, corrected to the DFT points so far, 2 runs (65 atoms): 93 to 129 s each on 8 vCPUs (Intel Xeon).", "r²SCAN+rVV10 points that settle a minimum, and its search for lower states, in the DFT code (65 atoms): 523 s on 16 vCPUs (AMD EPYC).", "r²SCAN+rVV10 points that settle a saddle, and its search for lower states, in the DFT code (65 atoms): 572 s on 16 vCPUs (AMD EPYC).", "r²SCAN+rVV10 single point of a clean slab, with the search for lower states, in the DFT code (64 atoms): 383 s on 16 vCPUs (AMD EPYC).", "r²SCAN+rVV10 states of a free atom in the DFT code (1 atoms): 31 s on 8 vCPUs (AMD EPYC).", "r²SCAN+rVV10 single points for the adatom's vibrations in the DFT code, 2 runs (65 atoms): 198 to 296 s each on 16 vCPUs (AMD EPYC).", "PBEsol relaxation of a bulk metal in the DFT code (1 atoms): 8 s on 8 vCPUs (AMD EPYC).", "PBEsol relaxation of a clean slab, 2 runs (64 atoms): 24 to 193 s each on 16 vCPUs (AMD EPYC).", "PBEsol single point of a clean slab, with the search for lower states, in the DFT code (64 atoms): 209 s on 16 vCPUs (AMD EPYC).", "PBEsol states of a free atom in the DFT code (1 atoms): 11 s on 8 vCPUs (AMD EPYC).", "PBEsol points that settle a minimum, and its search for lower states, in the DFT code (65 atoms): 323 s on 16 vCPUs (Intel Xeon).", "PBEsol points that settle a saddle, and its search for lower states, in the DFT code (65 atoms): 351 s on 16 vCPUs (AMD EPYC).", "RPBE relaxation of a bulk metal in the DFT code (1 atoms): 7 s on 8 vCPUs (AMD EPYC).", "RPBE relaxation of a clean slab, 2 runs (64 atoms): 25 to 212 s each on 16 vCPUs (AMD EPYC).", "RPBE single point of a clean slab, with the search for lower states, in the DFT code (64 atoms): 267 s on 16 vCPUs (AMD EPYC).", "RPBE states of a free atom in the DFT code (1 atoms): 11 s on 8 vCPUs (AMD EPYC).", "RPBE points that settle a minimum, and its search for lower states, in the DFT code (65 atoms): 521 s on 16 vCPUs (Intel Xeon).", "RPBE points that settle a saddle, and its search for lower states, in the DFT code (65 atoms): 281 s on 16 vCPUs (AMD EPYC)."]}